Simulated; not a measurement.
{"formula": "Pd8Zn2Bi", "space_group": "C2/m", "property": "plasma frequency and Fermi velocity", "method": {"name": "r²SCAN", "program": "The DFT code and BoltzTraP2 26.3.1", "known_error": "In our tests on 28 metals, its plasma frequencies missed the measured ones by 13% in the median and were mostly too high, most of all in the magnets Fe and FeSn, at 1.7 and 2.6 times the measured."}, "notes": ["BoltzTraP2 interpolated the bands from 7352 irreducible k-points. The sums over the Fermi surface are at 300 K, without spin–orbit coupling. The plasma frequency is Drude's, unscreened. All electrons are taken to have one mean free path λ, which isn't calculated. Correlations that make electrons heavier are left out."], "values": {"plasma_frequency_eV": 4.06, "rms_fermi_velocity_1e5_m_per_s": 5.33, "resistivity_times_mean_free_path_1e-16_ohm_m2": 17.2, "lowest_plasma_frequency_eV": 3.35, "highest_plasma_frequency_eV": 4.83, "resistivity_times_mean_free_path_along_best_axis_1e-16_ohm_m2": 12.4, "resistivity_times_mean_free_path_along_worst_axis_1e-16_ohm_m2": 22.3}, "structure": {"cell": {"a": 13.938, "b": 4.086, "c": 6.26, "beta": 107.18}, "sites": [["Pd", "4i", 0.1019, 0, 0.4726], ["Pd", "4i", 0.1817, 0, 0.9267], ["Pd", "4i", 0.3436, 0, 0.7749], ["Pd", "4i", 0.4566, 0, 0.2729], ["Zn", "4i", 0.2804, 0, 0.3463], ["Bi", "2a", 0, 0, 0]], "relaxed_in": "r²SCAN", "starting_structure": "a calculated one from the Alexandria database"}, "ground_state": {"method": "r²SCAN", "program": "dft", "energy_above_hull_meV_per_atom": 25, "magnetic_order": "none"}, "notes_on_the_results": {"notes": ["The plasma frequency is 4.83 eV at 12° from c, 3.84 at 12° from the normal to the bc plane and 3.35 along b, with a root mean square of 4.06. On their own k-mesh, these sums have 0.34 states per eV and atom at the Fermi level.", "The resistivity times λ is 12.4 × 10⁻¹⁶ Ω m² at 6° from c, 20.5 at 6° from the normal to the bc plane and 22.3 along b, with a harmonic mean of 17.2."]}, "run_times": {"this_property": ["r²SCAN single point with band energies, 18 runs (11 atoms, 315 k-points): from 13 s (bands at 128 k-points) to 42 s (bands at 919 k-points) on 16 vCPUs (AMD EPYC), summing to 8.9 min.", "BoltzTraP2, band interpolation and Boltzmann transport, 4 runs (11 atoms, 7 bands): from 8 s (348 irreducible k-points) to 51 s (2,691 irreducible k-points) on 4 vCPUs (AMD EPYC), summing to 83 s.", "BoltzTraP2, band interpolation and Boltzmann transport (11 atoms, 7 bands, 7,352 irreducible k-points): 2.2 min on 32 vCPUs (AMD EPYC).", "Together these used 3.7 vCPU-hours."]}}